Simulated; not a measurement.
{"formula": "Ti2Pd2AlSb", "space_group": "I-42d", "property": "point defect", "of": {"defect": "Sb vacancy"}, "method": {"name": "DD-RSH-CAM supercell at one k-point, with the atoms held where r²SCAN left them after a search in PBEsol, and corrected for its size", "program": "VASP 6.6.1, with our DFT code for the band gap and the permittivities, and pydefect 0.10.1 for the correction"}, "notes": ["Charges from +3 to −3 were calculated, in a supercell of 60 atoms whose images lie 11.4 Å apart. There, at one mean-value k-point, away from Γ, VASP relaxed 17 defect structures with PBEsol, and then, with r²SCAN, the best at each charge that the defect held. A relaxation stops, often at its first step in the second functional, once it is predicted to gain under 4 meV more in the first or 8 meV in the second, and that gain is counted. One that runs out of steps may have up to 50 meV left. The size correction (after Kumagai and Oba) uses a static permittivity of 27 to 28 by axis.", "Each charge's spin was chosen at a k-point that splits degenerate levels, and in PBEsol unless another came close there, so a higher one may be the true one.", "The remaining notes are on the crystal's structure and ground state.", "In an intermetallic compound, boride, carbide or silicide of a transition metal, the gap in r²SCAN can be too wide as well as too narrow."], "caution": "Some of these results are doubtful; see the notes after them.", "values": {"host_band_gap_eV": 0.63, "stable_charges": null, "transition_levels": [{"charges": "+1/0", "above_valence_band_eV": null, "below_conduction_band_eV": null}, {"charges": "0/-1", "above_valence_band_eV": null, "below_conduction_band_eV": null}, {"charges": "-1/-2", "above_valence_band_eV": null, "below_conduction_band_eV": null}]}, "structure": {"cell": {"a": 6.075, "c": 12.145}, "sites": [["Ti", "8c", 0, 0, 0.2448], ["Pd", "8d", 0.2383, 0.25, 0.125], ["Al", "4a", 0, 0, 0], ["Sb", "4b", 0, 0, 0.5]], "relaxed_in": "r²SCAN", "starting_structure": "a calculated one from the Open Quantum Materials Database"}, "ground_state": {"method": "r²SCAN", "program": "our DFT code", "energy_above_hull_meV_per_atom": 59, "magnetic_order": "none"}, "notes_on_the_results": {"notes": ["VASP then ran DD-RSH-CAM on five of the defect's structures and on the perfect cell, with the atoms held. Those are the states that were stable in r²SCAN or might become so, and the hybrid hasn't tested any other charge. The valence-band top is the perfect cell's highest level, moved by r²SCAN's step from its k-point to the true top, and the gap of 0.6 eV is DD-RSH-CAM's by our DFT code. These values leave out spin–orbit coupling, which narrows the ground state's gap by 0.03 eV. DD-RSH-CAM's share of exact exchange falls from 100% at short range to 5% at long range, which is the inverse of the crystal's electronic permittivity, and is half way between at 0.4 Å. Where a band edge is made of d levels whose shell isn't full, DD-RSH-CAM's gap can be far too wide: by 1 to 3 eV in the monoxides from MnO to NiO (Liu et al., 2020, J. Phys.: Condens. Matter 32, 015502). In our tests it is 0.7 eV too wide in TiO₂, whose shell is empty, and in LiCoO₂, whose cobalt has no moment, it is 6.5 eV where HSE06 gives 4.2.", "As the Fermi level rises through the gap, the defect's charge seems to go from +1 to 0, then −1, then −2. (+1/0) isn't settled, and came out 0.34 eV above the valence-band top and 0.29 eV below the conduction-band bottom. (0/−1) isn't settled, and came out 0.38 eV above the valence-band top and 0.25 eV below the conduction-band bottom. (−1/−2) isn't settled, and came out 0.51 eV above the valence-band top and 0.12 eV below the conduction-band bottom.", "Counting from the valence-band top, the study from r²SCAN's energies, in HSE06's gap of 0.9 eV, has (+1/0) at 0.54 eV; (0/−1) at 0.65 eV; (−1/−2) at 0.80 eV. That puts (+1/0) 0.33 eV, (0/−1) 0.21 eV and (−1/−2) 0.07 eV below HSE06's conduction-band bottom.", "At a charge of +1, its 4 nearest Pd (at first 2.67 Å away) move about 0.1 Å inwards, and its 6 nearest Ti (at first 3.04 to 3.10 Å away) move about 0.05 Å outwards. At a charge of 0, with one unpaired electron and 41% of the atoms' spin on two Ti, its 4 nearest Pd (at first 2.67 Å away) move about 0.1 Å inwards, and its 6 nearest Ti (at first 3.04 to 3.10 Å away) move by under 0.05 Å on average. At a charge of −1, with two unpaired electrons and 60% of the atoms' spin on four Ti, its 4 nearest Pd (at first 2.67 Å away) move about 0.05 Å inwards, and its 6 nearest Ti (at first 3.04 to 3.10 Å away) move by under 0.05 Å on average. At a charge of −2, with three unpaired electrons and 68% of the atoms' spin on six Ti, its 4 nearest Pd (at first 2.67 Å away) move about 0.05 Å inwards, and its 6 nearest Ti (at first 3.04 to 3.10 Å away) move about 0.05 Å inwards.", "In DD-RSH-CAM some of the charge is in a band at a charge of −3, so that state is left out.", "At a charge of −2 the host's own atoms have taken moments in the hybrid, which the runs without spin lack. That can make it far too stable, so these levels and energies can't be trusted. That near the conduction-band bottom, and at so high a charge, (−1/−2) may not lie in the gap at all, given the error of the correction for the cell's size."], "on_the_method": {"known_error": "This sort of defect wasn't checked systematically, but donors' levels deeper than 0.1 eV were 0.4 eV from measured ones on average, and anion vacancies' 0.2 eV."}}, "run_times": {"this_property": ["Our DFT code, r²SCAN DFPT permittivity and Born charges with their ground state (12 atoms, 200 k-points, further k-points of its own for the field's response): 51 s on 16 vCPUs (Intel Xeon).", "Our DFT code, RPA@r²SCAN dielectric matrix at one q-point with its ground state (12 atoms, 4 k-points, 935 empty bands, 150 eV screening cutoff): 14 s on 16 vCPUs (AMD EPYC).", "Our DFT code, DD-RSH-CAM single point (12 atoms, 75 k-points): 76 s on 16 vCPUs (Intel Xeon).", "Our DFT code, DD-RSH-CAM's screened stand-in single point with band energies (12 atoms, 75 k-points, bands at 2 k-points): 62 s on 16 vCPUs (AMD EPYC).", "Our DFT code, r²SCAN single point (12 atoms, 75 k-points): 6 s on 4 vCPUs (AMD EPYC).", "Our DFT code, HSE06 single point with band energies (12 atoms, 75 k-points, bands at 2 k-points): 3.9 min on 16 vCPUs (Intel Xeon).", "Our DFT code, r²SCAN single point with band energies (12 atoms, 75 k-points, bands at 4 k-points): 15 s on 4 vCPUs (Intel Xeon).", "Our DFT code, r²SCAN DFPT Γ-point phonons, permittivity and Born charges with their ground state (12 atoms, 200 k-points, further k-points of its own for the field's response): 2.5 min on 16 vCPUs (Intel Xeon).", "pydefect, finite-size charge corrections, 23 runs: 2 to 4 s each on 4 vCPUs, summing to 51 s.", "Its runs, timed or not, include those on the perfect crystal, and the semilocal search for the defect's structures."]}}